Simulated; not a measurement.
{"formula": "Ag3WCl8", "space_group": "C222", "property": "magnetic ground state among collinear orders", "method": {"name": "r²SCAN+U+rVV10 (U = 3 eV on W)", "program": "dft", "known_error": "On oxides and halides with a U in our tests, it told rightly whether a magnet has a net moment or is an antiferromagnet in 158 of 184, missed measured ordered moments by 0.3 μB on average, and gave an order to 10 of 11 that really have none. Its competing phases and elements may have used any of our builds. Put on one zero, their energies agreed within 0.13 meV per atom in nine of ten, but about one magnetic run in fifty ended in another state."}, "notes": ["The moments are spins alone, and a site's is that within a sphere whose radius is about 0.4 of its atom's shortest bond. That holds only a third to three quarters of a 4d or 5d ion's spin.", "A label such as Cl2 counts that element's sites, in the structure's order.", "The values with spin–orbit coupling rest on a further run, with no atom moved and the spins started along c. All the others leave it out.", "The magnetic orders were compared without spin–orbit coupling, which is strong on W, and can change which is lowest.", "A U can give moments to a compound with one d electron that really has none, as it does the metal SrVO₃, and VO₂, whose ions really pair."], "caution": "Some of these results are doubtful; see the notes after them.", "values": {"magnetic_order": "ferromagnetic", "kind_of_order_is_decided_in_this_method": false, "net_moment_μB_per_formula_unit": 1.0, "magnetisation_T": 0.038, "site_moments_μB": {"W": 0.64, "Cl2": -0.03}, "with_spin_orbit": {"sizes_of_spin_moments_μB": {"W": 0.62}, "net_spin_moment_μB_per_formula_unit": 0.97}, "without_it_on_the_same_k_points": {"sizes_of_spin_moments_μB": {"W": 0.64}, "net_spin_moment_μB_per_formula_unit": 1.0}, "list_of_orders": [{"order": "parallel spins", "energy_meV_per_magnetic_atom": 0}, {"order": "spins opposed in none of the W–W pairs at 6.05 Å and all at 8.31 Å", "energy_meV_per_magnetic_atom": 0.3}, {"order": "spins opposed in half of the W–W pairs at 6.05 Å and none at 8.31 Å", "energy_meV_per_magnetic_atom": 1.9}, {"order": "spins opposed in half of the W–W pairs at 6.05 Å and all at 8.31 Å", "energy_meV_per_magnetic_atom": 2.2}, {"order": "spins opposed in all of the W–W pairs at 6.05 Å and none at 8.31 Å", "energy_meV_per_magnetic_atom": 3.7}]}, "structure": {"cell": {"a": 8.859, "b": 8.246, "c": 8.306}, "sites": [["Ag", "2a", 0, 0, 0], ["Ag", "4k", 0.25, 0.25, 0.8719], ["W", "2d", 0, 0, 0.5], ["Cl", "4g", 0, 0.3007, 0], ["Cl", "4h", 0, 0.2762, 0.5], ["Cl", "8l", 0.1936, 0.0115, 0.3007]], "relaxed_in": "r²SCAN+U+rVV10 (U = 3 eV on W)", "starting_structure": "a calculated one from the Alexandria database"}, "ground_state": {"method": "r²SCAN+U+rVV10", "program": "dft", "energy_above_hull_meV_per_atom": 55}, "notes_on_the_results": {"notes": ["By their coarse meshes of k-points, the list's energies can be several meV off.", "The magnetic order is undecided, since the lowest states are too close to rank with confidence. One of them has opposed spins and no net moment, and the values are for another.", "This is the lowest state found from 12 collinear starts. The list's distances and energies, per W, are from rougher runs with fewer k-points, on the structure relaxed from parallel spins. With the full k-points, and relaxed only where that promised a gain, the best other state lies 0.3 meV per W higher. The gap depends on the order: in r²SCAN+U+rVV10 and on the same k-points, another state, with opposed spins and no net moment, has a gap that is 0.11 eV wider. In the rougher runs, an opposed order at +2.2 meV per W has a gap in r²SCAN+U+rVV10 that is 0.23 eV wider than parallel spins'. The list leaves out further states, from +3.8 up.", "The electrons with a U may settle in several states, and this is the lowest that a search found in this cell.", "The gap in r²SCAN+U+rVV10 may be too narrow, but a U on Mo or W can also open a gap in a crystal that is really a metal."]}}